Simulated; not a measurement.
{"formula": "C10H12N2O5", "space_group": "P2_1", "property": "electric field gradients and quadrupole couplings", "method": {"name": "r²SCAN+rVV10", "program": "dft", "known_error": "In our tests on 74 crystals, 83 quadrupole couplings of various elements lay typically 10% from the measured ones, and within 25% four times in five, though small ones can be far off."}, "notes": ["The gradients are for atoms at rest. Vzz is the tensor's principal value of largest size. A coupling is the size of eQVzz/h, for the isotope's tabulated quadrupole moment Q (Stone, IAEA, INDC(NDS)-0833, 2021). A site's number counts its element's sites in the structure's order.", "Our tests had no ²H, and no ¹⁴N in a molecule. Where water or a CH₃, NH₃ or NH₄ group turns, a measured coupling is an average, and can be far smaller.", "The remaining notes are on the crystal's structure and ground state.", "In a crystal of molecules, the gap in r²SCAN+rVV10 was typically 35 to 45% narrower than by G₀W₀ in our tests."], "caution": "Some of these results are doubtful; see the notes after them.", "structure": {"cell": {"a": 8.416, "b": 7.417, "c": 8.69, "beta": 115}, "sites": [["C", "2a", 0.0499, 0, 0.2478], ["C", "2a", 0.0727, 0.2459, 0.4801], ["C", "2a", 0.089, 0.7195, 0.6702], ["C", "2a", 0.1948, 0.5908, 0.2627], ["C", "2a", 0.2148, 0.1433, 0.5075], ["C", "2a", 0.2322, 0.7812, 0.2281], ["C", "2a", 0.3303, 0.8076, 0.1149], ["C", "2a", 0.3386, 0.897, 0.3869], ["C", "2a", 0.3323, 0.1501, 0.0854], ["C", "2a", 0.4303, 0.9832, 0.1797], ["H", "2a", 0.0794, 0.3478, 0.5713], ["H", "2a", 0.122, 0.5926, 0.3412], ["H", "2a", 0.1171, 0.5211, 0.1438], ["H", "2a", 0.2051, 0.1648, 0.0899], ["H", "2a", 0.2366, 0.8166, -0.0179], ["H", "2a", 0.3162, 0.5167, 0.3306], ["H", "2a", 0.3389, 0.1518, 0.619], ["H", "2a", 0.3084, 0.134, 0.9519], ["H", "2a", 0.3967, 0.8242, 0.5073], ["H", "2a", 0.3982, 0.5518, 0.1094], ["H", "2a", 0.443, 0.4773, 0.8275], ["H", "2a", 0.4473, 0.7905, 0.8155], ["O", "2a", 0.0618, 0.8739, 0.1446], ["O", "2a", 0.2229, 0.809, 0.6967], ["O", "2a", 0.4276, 0.3095, 0.1554], ["O", "2a", 0.454, 0.6703, 0.1403], ["O", "2a", 0.4707, 0.9866, 0.3596], ["N", "2a", 0.0932, 0.5893, 0.7869], ["N", "2a", 0.2025, 0.0188, 0.3878]], "relaxed_in": "r²SCAN+rVV10", "starting_structure": "a measured one from the Crystallography Open Database"}, "values": {"sites": {"C1": {"Vzz_1e21_V_per_m2": -2.37, "asymmetry": 0.34}, "C2": {"Vzz_1e21_V_per_m2": 1.45, "asymmetry": 0.54}, "C3": {"Vzz_1e21_V_per_m2": 3.33, "asymmetry": 0.51}, "C4": {"Vzz_1e21_V_per_m2": 1.18, "asymmetry": 0.29}, "C5": {"Vzz_1e21_V_per_m2": -4.06, "asymmetry": 0.58}, "C6": {"Vzz_1e21_V_per_m2": 4.89, "asymmetry": 0.2}, "C7": {"Vzz_1e21_V_per_m2": 3.05, "asymmetry": 0.67}, "C8": {"Vzz_1e21_V_per_m2": -3.64, "asymmetry": 0.68}, "C9": {"Vzz_1e21_V_per_m2": 3.49, "asymmetry": 0.28}, "C10": {"Vzz_1e21_V_per_m2": 4.34, "asymmetry": 0.13}, "H1": {"Vzz_1e21_V_per_m2": 2.97, "asymmetry": 0.07, "isotope": "2H", "quadrupole_coupling_size_MHz": 0.205, "highest_NQR_line_MHz": 0.158}, "H2": {"Vzz_1e21_V_per_m2": 2.78, "asymmetry": 0.05, "isotope": "2H", "quadrupole_coupling_size_MHz": 0.192, "highest_NQR_line_MHz": 0.146}, "H3": {"Vzz_1e21_V_per_m2": 2.75, "asymmetry": 0.04, "isotope": "2H", "quadrupole_coupling_size_MHz": 0.19, "highest_NQR_line_MHz": 0.144}, "H4": {"Vzz_1e21_V_per_m2": 2.74, "asymmetry": 0.07, "isotope": "2H", "quadrupole_coupling_size_MHz": 0.189, "highest_NQR_line_MHz": 0.145}, "H5": {"Vzz_1e21_V_per_m2": 2.65, "asymmetry": 0.06, "isotope": "2H", "quadrupole_coupling_size_MHz": 0.183, "highest_NQR_line_MHz": 0.14}, "H6": {"Vzz_1e21_V_per_m2": 2.81, "asymmetry": 0.05, "isotope": "2H", "quadrupole_coupling_size_MHz": 0.194, "highest_NQR_line_MHz": 0.148}, "H7": {"Vzz_1e21_V_per_m2": 2.54, "asymmetry": 0.09, "isotope": "2H", "quadrupole_coupling_size_MHz": 0.175, "highest_NQR_line_MHz": 0.135}, "H8": {"Vzz_1e21_V_per_m2": 2.59, "asymmetry": 0.06, "isotope": "2H", "quadrupole_coupling_size_MHz": 0.179, "highest_NQR_line_MHz": 0.137}, "H9": {"Vzz_1e21_V_per_m2": 2.53, "asymmetry": 0.03, "isotope": "2H", "quadrupole_coupling_size_MHz": 0.175, "highest_NQR_line_MHz": 0.133}, "H10": {"Vzz_1e21_V_per_m2": 3.49, "asymmetry": 0.15, "isotope": "2H", "quadrupole_coupling_size_MHz": 0.241, "highest_NQR_line_MHz": 0.19}, "H11": {"Vzz_1e21_V_per_m2": 2.59, "asymmetry": 0.05, "isotope": "2H", "quadrupole_coupling_size_MHz": 0.179, "highest_NQR_line_MHz": 0.137}, "H12": {"Vzz_1e21_V_per_m2": 3.23, "asymmetry": 0.18, "isotope": "2H", "quadrupole_coupling_size_MHz": 0.223, "highest_NQR_line_MHz": 0.177}, "O1": {"Vzz_1e21_V_per_m2": 15.4, "asymmetry": 0.73, "isotope": "17O", "quadrupole_coupling_size_MHz": 9.54, "highest_NQR_line_MHz": 2.64}, "O2": {"Vzz_1e21_V_per_m2": -14.6, "asymmetry": 0.34, "isotope": "17O", "quadrupole_coupling_size_MHz": 9.04, "highest_NQR_line_MHz": 2.65}, "O3": {"Vzz_1e21_V_per_m2": -16.0, "asymmetry": 0.99, "isotope": "17O", "quadrupole_coupling_size_MHz": 9.92, "highest_NQR_line_MHz": 2.63}, "O4": {"Vzz_1e21_V_per_m2": 16.4, "asymmetry": 0.99, "isotope": "17O", "quadrupole_coupling_size_MHz": 10.1, "highest_NQR_line_MHz": 2.69}, "O5": {"Vzz_1e21_V_per_m2": 18.0, "asymmetry": 0.95, "isotope": "17O", "quadrupole_coupling_size_MHz": 11.1, "highest_NQR_line_MHz": 2.97}, "N1": {"Vzz_1e21_V_per_m2": -7.21, "asymmetry": 0.42, "Vzz_axis": "at 59° to its shortest bond (to C)", "isotope": "14N", "quadrupole_coupling_size_MHz": 3.56, "highest_NQR_line_MHz": 3.05}, "N2": {"Vzz_1e21_V_per_m2": -6.44, "asymmetry": 0.06, "Vzz_axis": "at 89° to its shortest bond (to C)", "isotope": "14N", "quadrupole_coupling_size_MHz": 3.18, "highest_NQR_line_MHz": 2.44}}}, "ground_state": {"method": "r²SCAN+rVV10", "program": "dft", "energy_above_hull_meV_per_atom": 240, "magnetic_order": "none"}, "notes_on_the_results": {"notes": ["By Löwdin's projections, N1's p orbital along the axis of Vzz holds 1.58 electrons, and the two across it 1.20 each on average; N2's p orbital along the axis of Vzz holds 1.51 electrons, and the two across it 1.20 each on average. These counts move charge from anions to cations, so they compare only between sites with like neighbours, and to about 0.03 electron. In our tests such counts followed large changes of a gradient, but not always those of about 10%.", "Where the asymmetry is near 1, Vzz's sign and axis say little."]}, "run_times": {"this_property": ["r²SCAN+rVV10 single point with electric field gradients (58 atoms, 100 k-points): 13 s on 16 vCPUs (AMD EPYC).", "r²SCAN+rVV10 single point (58 atoms, 100 k-points): 37 s on 16 vCPUs (Intel Xeon).", "Together these used 13 vCPU-minutes."]}}